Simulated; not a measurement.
{"material": "amorphous SiO₂/largely crystalline HfO₂ with an oxide layer of 75% Sr and 25% Zr", "family": "dipole layers between amorphous silica and largely crystalline hafnia", "design": {"dopant": "Sr", "codopant": "Zr", "share": 25}, "added_cations_1e14_per_cm2": {"Sr": 5.44, "Zr": 1.81}, "method": "Learned potentials made this structure. NEP89 quenched the two films, and PET-MAD relaxed them, and then, with every mass set to 25 u, melted the middle of the stack at 5000 K, held it at 3200 K for 4.5 ps, cooled it to 1400 K in 9 ps and then to 100 K, and relaxed it. r²SCAN at 500 eV (PAW, Γ point, dipole correction) then relaxed it for up to 12 steps, towards 0.12 eV/Å. Atoms tagged 0 stayed where the potentials put them, and those tagged 2 moved as one body. The undoped stacks' and crystalline oxides' values were calculated beforehand in the DFT code, with the same PAW files. A threshold shift is the vacuum step of a blank, which is the same stack with a layer of HfO₂, less this stack's.", "check_against_measurements": "This method missed its check: for six elements, differences between mean shifts were 0.32 V off, where 0.25 was allowed and predicting no change gives 0.44. That supports a large change's direction, and not its size. The other quantities are unchecked. Measured with Sr alone, in other stacks: the most negative of five caps of unknown dose (Kirsch et al., Applied Physics Letters, 2008), whose shifts were 0.25 to 0.6 V in size (Sivasubramani et al., VLSI Symposium 2007). No measured shift was compared for Zr.", "limits": "There is no silicon channel, gate metal or fixed charge, and the layer was put at the interface by hand. The potentials have no explicit long-range electrostatics. PET-MAD's energies favour large dipoles more than r²SCAN's do, so it probably exaggerates differences between layers. The slab's free faces can set its gap. The melt's height is fixed by an assumed volume for each oxide, which the added thickness mostly repeats.", "note": "This is one small glass. Its step scatters from glass to glass by 0.6 to 1.2 V, depending on the layer, so only the mean of many is a prediction. A state's shares are as the DFT code divides it among the atoms, and another division would give other shares.", "zero_of_the_shifts": "The blank only adds HfO₂ to HfO₂, which should shift nothing, yet its vacuum step lies 0.26 ± 0.05 V from that of the stack with no layer, for an unknown cause. So the zero of these shifts is unsure by about that much, and those from the blank were mostly more negative than the measured ones.", "threshold_shift_of_all_cells_V": {"mean": -1.057, "standard_error": 0.075, "cells": 128, "mean_from_the_stack_with_no_layer": -0.793}, "r2SCAN": {"vacuum_step_hafnia_less_silica_eV": -0.332, "slab_gap_eV": 4.022, "highest_filled_state_shares": {"Si": 0.01, "O": 0.95, "Hf": 0.02, "Sr": 0.02, "Zr": 0.0}, "lowest_empty_state_shares": {"Si": 0.16, "O": 0.55, "Hf": 0.21, "Sr": 0.07, "Zr": 0.01}, "threshold_shift_V": -0.289, "largest_force_left_eV_per_angstrom": 0.062, "dopants": {"Sr": {"effective_coordination_number": 5.29, "oxygen_bond_angstrom": 2.541, "share_of_its_oxygens_on_Si": 0.39, "share_of_its_oxygens_on_Hf": 0.71}, "Zr": {"effective_coordination_number": 4.61, "oxygen_bond_angstrom": 2.051, "share_of_its_oxygens_on_Si": 0.5, "share_of_its_oxygens_on_Hf": 0.5}}, "Si_O_Si_bridges": 41, "oxygens_on_one_Si": 15, "O_O_bonds": 0}, "structure_from_the_learned_potentials": {"cell_angstrom": [10.5, 10.5, 29.0], "elements": "Si O O Si Si O O O O Si O O O Si O Si O Si O O O O Si O Si Si Si Si O O Si O O O Si Si Si Si O O O O Si O O O Si O O O O O O O O Si O O O O O O O O O Si O Si O Si O Si O O O Hf O O Hf O Hf Hf Hf O O Hf Hf O Hf O O O Hf O Hf O O O O O Hf Hf O O Hf O Hf O O O O O O Hf Hf O O Hf O O O O O Hf O Hf O O O Hf O Hf O O O Hf Hf O O Hf O O O O O O Sr O Zr Zr O O O Sr O Sr Sr O Sr O Sr O", "tags": "011110101110101011011100011100110011010010000101001111111101111000100001212211212121211222211211112122212211112111122122121122222212211212112121111111111111111111", "positions_angstrom": [[6.169, 8.598, 8.401], [0.846, 9.78, 11.123], [9.552, 3.043, 9.751], [9.726, 9.864, 10.978], [0.095, 8.892, 16.355], [3.147, 6.063, 6.642], [2.86, 5.054, 10.72], [7.966, 6.501, 5.898], [3.361, 9.082, 11.476], [9.495, 0.368, 13.95], [6.929, 0.778, 19.107], [3.481, 0.656, 8.062], [6.731, 5.04, 12.278], [1.668, 5.991, 7.332], [5.618, 9.656, 12.22], [1.436, 3.488, 6.033], [2.564, 0.952, 12.715], [1.468, 2.103, 12.946], [7.749, 8.847, 8.592], [1.414, 7.903, 15.91], [5.215, 1.028, 10.083], [1.561, 7.224, 11.258], [9.06, 3.06, 6.378], [9.16, 4.525, 7.023], [2.323, 1.757, 8.249], [10.304, 3.73, 11.06], [6.131, 5.816, 11.013], [1.649, 5.991, 10.278], [2.502, 4.258, 5.02], [5.231, 5.897, 5.242], [8.431, 7.573, 9.389], [9.621, 1.08, 17.272], [0.892, 1.212, 8.771], [1.892, 6.64, 8.812], [4.92, 8.501, 11.331], [0.788, 1.056, 17.226], [6.396, 6.218, 6.386], [1.801, 8.688, 11.842], [6.425, 4.864, 7.323], [9.197, 1.808, 7.412], [9.908, 9.762, 15.039], [5.918, 7.503, 7.241], [6.14, 3.351, 6.746], [2.119, 2.193, 6.697], [5.834, 2.175, 7.816], [3.101, 2.956, 9.148], [3.899, 4.96, 5.669], [1.37, 8.45, 13.38], [10.445, 3.09, 5.438], [4.702, 3.563, 5.997], [9.349, 3.815, 15.643], [2.054, 3.25, 13.938], [0.283, 5.158, 10.445], [9.246, 3.893, 12.218], [5.314, 8.353, 9.764], [3.863, 3.858, 10.326], [5.283, 4.745, 10.063], [9.261, 0.497, 9.882], [7.493, 2.953, 5.863], [5.172, 6.954, 11.794], [7.335, 6.572, 10.129], [9.281, 8.326, 10.558], [4.214, 2.934, 11.573], [9.209, 6.753, 8.23], [0.376, 6.528, 6.411], [5.028, 0.92, 8.48], [9.12, 10.216, 12.448], [9.854, 1.72, 8.894], [5.696, 10.062, 7.98], [9.309, 6.097, 6.781], [1.32, 4.409, 7.392], [1.661, 7.192, 14.435], [7.36, 10.213, 22.163], [3.64, 8.832, 18.09], [2.106, 2.478, 23.928], [5.61, 3.849, 22.453], [7.524, 8.728, 18.11], [1.445, 2.218, 16.306], [3.862, 6.433, 23.556], [4.349, 10.168, 15.19], [2.11, 3.848, 22.455], [4.361, 0.913, 11.914], [9.109, 9.099, 22.456], [5.266, 7.502, 16.208], [5.612, 5.288, 23.979], [8.682, 10.349, 18.699], [0.302, 2.713, 19.829], [7.358, 7.687, 21.971], [0.362, 6.434, 23.556], [0.357, 7.686, 21.971], [9.11, 7.729, 23.929], [6.876, 6.124, 18.446], [2.402, 4.739, 18.504], [5.611, 0.038, 23.978], [5.635, 4.482, 18.264], [1.309, 10.173, 16.563], [1.367, 1.291, 18.75], [2.112, 3.598, 20.303], [2.107, 7.728, 23.931], [1.749, 6.593, 19.194], [2.109, 9.098, 22.457], [7.361, 6.434, 23.555], [3.854, 7.686, 21.972], [5.911, 3.866, 16.131], [0.36, 1.185, 23.553], [0.36, 10.212, 22.165], [0.328, 7.905, 19.783], [5.813, 3.578, 20.111], [8.998, 9.082, 20.331], [7.566, 3.368, 18.036], [0.356, 2.436, 21.969], [2.253, 4.961, 16.496], [9.313, 1.284, 19.971], [7.326, 7.715, 16.248], [7.561, 2.454, 19.906], [9.11, 0.037, 23.979], [3.853, 2.436, 21.97], [7.604, 2.732, 16.132], [0.361, 4.963, 22.166], [2.11, 0.037, 23.98], [2.114, 8.903, 20.384], [5.607, 2.479, 23.924], [4.201, 5.838, 18.938], [6.249, 0.078, 14.542], [2.112, 5.286, 23.98], [3.86, 1.185, 23.554], [9.107, 2.479, 23.925], [3.86, 4.962, 22.165], [5.607, 7.729, 23.927], [9.11, 3.85, 22.453], [6.355, 1.174, 16.188], [7.36, 1.186, 23.552], [3.859, 10.212, 22.166], [9.274, 6.654, 19.7], [7.454, 6.028, 15.305], [5.609, 9.1, 22.454], [3.702, 7.727, 19.699], [7.355, 2.438, 21.968], [5.561, 8.431, 20.281], [7.426, 7.572, 19.765], [9.111, 5.288, 23.979], [9.107, 3.776, 20.356], [7.361, 4.965, 22.163], [3.92, 3.323, 18.056], [1.038, 2.765, 11.504], [0.747, 5.881, 14.245], [9.155, 5.38, 17.704], [10.352, 9.004, 18.092], [3.628, 8.566, 16.134], [0.897, 3.992, 15.457], [3.261, 7.084, 14.507], [0.492, 3.981, 18.27], [8.155, 1.231, 14.357], [7.204, 2.706, 11.709], [9.42, 7.664, 16.268], [3.756, 1.497, 19.717], [8.904, 5.959, 13.481], [5.595, 1.576, 13.292], [5.241, 5.711, 14.422], [7.226, 8.913, 14.712], [3.922, 2.204, 15.779], [0.166, 1.457, 13.663]]}, "structure_after_r2SCAN": {"cell_angstrom": [10.5, 10.5, 29.0], "elements": "Si O O Si Si O O O O Si O O O Si O Si O Si O O O O Si O Si Si Si Si O O Si O O O Si Si Si Si O O O O Si O O O Si O O O O O O O O Si O O O O O O O O O Si O Si O Si O Si O O O Hf O O Hf O Hf Hf Hf O O Hf Hf O Hf O O O Hf O Hf O O O O O Hf Hf O O Hf O Hf O O O O O O Hf Hf O O Hf O O O O O Hf O Hf O O O Hf O Hf O O O Hf Hf O O Hf O O O O O O Sr O Zr Zr O O O Sr O Sr Sr O Sr O Sr O", "tags": "011110101110101011011100011100110011010010000101001111111101111000100001212211212121211222211211112122212211112111122122121122222212211212112121111111111111111111", "positions_angstrom": [[6.169, 8.598, 8.401], [0.883, 9.777, 10.97], [9.513, 3.048, 9.725], [9.761, 9.85, 10.89], [0.112, 8.896, 16.135], [3.147, 6.063, 6.642], [2.85, 5.041, 10.719], [7.966, 6.501, 5.898], [3.373, 9.075, 11.438], [9.527, 0.421, 13.81], [6.996, 0.937, 18.861], [3.481, 0.656, 8.062], [6.729, 4.984, 12.197], [1.668, 5.991, 7.332], [5.646, 9.65, 12.173], [1.436, 3.488, 6.033], [2.569, 0.954, 12.616], [1.499, 2.135, 12.825], [7.749, 8.847, 8.592], [1.434, 7.873, 15.769], [5.244, 1.024, 10.069], [1.577, 7.217, 11.252], [9.06, 3.06, 6.378], [9.16, 4.525, 7.023], [2.323, 1.757, 8.249], [10.309, 3.741, 11.007], [6.128, 5.792, 10.96], [1.652, 5.987, 10.273], [2.502, 4.258, 5.02], [5.231, 5.897, 5.242], [8.426, 7.568, 9.379], [9.77, 1.168, 17.006], [0.892, 1.212, 8.771], [1.892, 6.64, 8.812], [4.928, 8.49, 11.312], [0.928, 1.059, 16.95], [6.396, 6.218, 6.386], [1.802, 8.71, 11.767], [6.425, 4.864, 7.323], [9.197, 1.808, 7.412], [9.884, 9.829, 14.921], [5.918, 7.503, 7.241], [6.14, 3.351, 6.746], [2.119, 2.193, 6.697], [5.834, 2.175, 7.816], [3.107, 2.975, 9.102], [3.899, 4.96, 5.669], [1.287, 8.528, 13.287], [10.445, 3.09, 5.438], [4.702, 3.563, 5.997], [9.42, 3.902, 15.401], [2.083, 3.324, 13.745], [0.275, 5.167, 10.388], [9.29, 3.895, 12.194], [5.3, 8.338, 9.74], [3.861, 3.866, 10.292], [5.25, 4.773, 9.987], [9.25, 0.479, 9.819], [7.493, 2.953, 5.863], [5.19, 6.938, 11.758], [7.334, 6.563, 10.099], [9.306, 8.31, 10.52], [4.219, 2.929, 11.52], [9.209, 6.753, 8.23], [0.376, 6.528, 6.411], [5.028, 0.92, 8.48], [9.167, 10.226, 12.343], [9.854, 1.72, 8.894], [5.696, 10.062, 7.98], [9.309, 6.097, 6.781], [1.32, 4.409, 7.392], [1.676, 7.226, 14.267], [7.461, 10.37, 21.836], [3.75, 9.019, 17.848], [2.207, 2.635, 23.602], [5.711, 4.006, 22.126], [7.578, 8.887, 17.832], [1.601, 2.202, 16.025], [3.963, 6.59, 23.229], [4.401, 10.273, 15.009], [2.21, 4.005, 22.129], [4.387, 0.917, 11.884], [9.21, 9.257, 22.129], [5.236, 7.588, 15.982], [5.713, 5.445, 23.653], [8.737, 10.499, 18.4], [0.413, 2.816, 19.479], [7.459, 7.845, 21.645], [0.463, 6.592, 23.229], [0.458, 7.844, 21.645], [9.21, 7.886, 23.602], [6.96, 6.305, 18.112], [2.542, 4.864, 18.202], [5.712, 0.195, 23.652], [5.719, 4.61, 17.975], [1.422, 10.158, 16.292], [1.49, 1.339, 18.477], [2.176, 3.754, 19.973], [2.208, 7.885, 23.604], [1.823, 6.71, 18.86], [2.21, 9.256, 22.13], [7.462, 6.591, 23.228], [3.955, 7.844, 21.646], [5.918, 3.9, 15.842], [0.461, 1.342, 23.227], [0.46, 10.369, 21.839], [0.42, 8.017, 19.49], [5.95, 3.787, 19.828], [9.077, 9.232, 20.016], [7.63, 3.509, 17.725], [0.457, 2.593, 21.643], [2.512, 4.998, 16.185], [9.403, 1.423, 19.667], [7.3, 7.708, 16.1], [7.667, 2.615, 19.602], [9.21, 0.195, 23.652], [3.954, 2.593, 21.643], [7.643, 2.865, 15.83], [0.462, 5.121, 21.839], [2.211, 0.194, 23.653], [2.204, 9.03, 20.065], [5.708, 2.636, 23.598], [4.297, 5.982, 18.624], [6.326, 0.097, 14.443], [2.213, 5.443, 23.654], [3.961, 1.342, 23.227], [9.208, 2.636, 23.598], [3.961, 5.12, 21.839], [5.708, 7.886, 23.6], [9.211, 4.007, 22.127], [6.527, 1.219, 16.054], [7.461, 1.343, 23.225], [3.96, 10.369, 21.839], [9.353, 6.791, 19.44], [7.414, 6.006, 15.184], [5.71, 9.257, 22.128], [3.798, 7.86, 19.412], [7.456, 2.596, 21.642], [5.651, 8.577, 19.972], [7.519, 7.728, 19.475], [9.212, 5.445, 23.652], [9.247, 3.928, 19.986], [7.462, 5.122, 21.837], [4.046, 3.417, 17.839], [1.041, 2.745, 11.366], [0.808, 5.891, 14.083], [9.242, 5.449, 17.497], [10.382, 9.098, 17.815], [3.609, 8.69, 15.91], [0.99, 4.029, 15.344], [3.275, 7.235, 14.234], [0.65, 4.032, 17.818], [8.182, 1.319, 14.107], [7.295, 2.664, 11.715], [9.443, 7.648, 16.033], [3.884, 1.518, 19.424], [8.943, 5.961, 13.452], [5.616, 1.615, 13.236], [5.175, 5.757, 14.253], [7.265, 8.914, 14.553], [4.016, 2.296, 15.521], [0.205, 1.492, 13.55]]}, "run_times": ["melt and quench of 2 cells with the learned potential PET-MAD, 64 runs (162 atoms): 3,407 to 6,170 s each on 4 vCPUs (AMD EPYC).", "r²SCAN relaxation, 128 runs (162 atoms): 111 to 1,262 s each on 16 vCPUs (AMD EPYC, Intel Xeon).", "HSE06 single point, 4 runs (162 atoms): 439 to 702 s each on 16 vCPUs (AMD EPYC)."]}